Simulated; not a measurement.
{"formula": "BiCu2NpO2S2", "space_group": "P4mm", "property": "magnetic ground state among collinear orders", "method": {"name": "r²SCAN", "program": "dft", "known_error": "On compounds of Ce, Yb and the actinides in our tests, it told rightly whether a magnet has a net moment or is an antiferromagnet in 29 of 41, and gave moments to 30 of 43 that have no magnetic order."}, "notes": ["The moments are spins alone, and a site's is that within a sphere whose radius is about 0.4 of its atom's shortest bond.", "A partly filled 5f shell has several states in r²SCAN, and a calculation can end in one that is up to 0.1 eV per atom above the lowest, with another gap and another ranking of the magnetic orders.", "The moments on neptunium are the spins alone, without the orbital moment, which opposes the spin and is usually as large or larger. The real moments on neptunium, and their order, may be quite different, or they may vanish.", "r²SCAN puts the filled 5f levels of neptunium too high and the empty ones too low, so the real gap may be much wider than r²SCAN's. The ground state leaves out spin–orbit coupling, which may narrow or close its gap."], "caution": "Some of these results are doubtful; see the notes after them.", "values": {"magnetic_order": "ferromagnetic", "kind_of_order_is_decided_in_this_method": false, "net_moment_μB_per_formula_unit": 4.0, "magnetisation_T": 0.36, "site_moments_μB": {"Np": 3.35}, "list_of_orders": [{"order": "parallel spins", "energy_meV_per_magnetic_atom": 0}, {"order": "spins opposed in all of the Np–Np pairs at 3.88 Å and none at 8.54 Å", "energy_meV_per_magnetic_atom": 0.4}, {"order": "spins opposed in all of the Np–Np pairs at 3.88 Å and all at 8.54 Å", "energy_meV_per_magnetic_atom": 0.4}, {"order": "spins opposed in none of the Np–Np pairs at 3.88 Å and all at 8.54 Å", "energy_meV_per_magnetic_atom": 0.5}]}, "structure": {"cell": {"a": 3.876, "c": 8.541}, "sites": [["Bi", "1a", 0, 0, 0], ["Cu", "2c", 0.5, 0, 0.3649], ["Np", "1b", 0.5, 0.5, 0.6992], ["O", "2c", 0.5, 0, 0.8601], ["S", "1a", 0, 0, 0.5389], ["S", "1b", 0.5, 0.5, 0.2098]], "relaxed_in": "r²SCAN", "starting_structure": "a calculated one from the Open Quantum Materials Database"}, "ground_state": {"method": "r²SCAN", "program": "dft", "energy_above_hull_meV_per_atom": null}, "notes_on_the_results": {"notes": ["By their coarse meshes of k-points, the list's energies can be several meV off.", "The magnetic order is undecided, since the lowest states are too close to rank with confidence. One of them has opposed spins and no net moment, and the values are for another.", "This is the lowest state found from nine collinear starts. The list's distances and energies, per Np, are from rougher runs with fewer k-points, on the structure relaxed from parallel spins. With the two compared states relaxed and with the full k-points, the best other state lies 0.1 meV per Np higher. The gap depends on the order: in r²SCAN and on the same k-points, another state, with opposed spins and no net moment, has a gap that is 0.10 eV wider. The list leaves out further states, from +1.1 up.", "An order of the f orbitals strains the crystal by up to 0.4% and shifts atoms by up to 0.03 Å, which is averaged out in the structure that is given. Before that averaging, Np has 4 O (1 at 2.35, 2 at 2.38 and 1 at 2.41 Å).", "The f electrons can settle in several states here, and a plain start needn't reach the lowest. So after a first relaxation and search of the magnetic orders, the DFT code searched for it, on coarse settings and with no symmetry imposed. The r²SCAN structure and order were then found again, starting from that search's orbitals, which may have less symmetry than the structure that is given. A lower state may still exist, as in a larger cell. The starts and orders that this record tells of are the second search's. Each search of the orbitals was also tried with a negligible U, of 10⁻⁶ eV, which can change where it ends. The crystal isn't compared with competing phases, since their orbitals weren't searched in that way. The ground state wasn't run with spin–orbit coupling, since such a run can't be started from chosen orbitals here."]}}